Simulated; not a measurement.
{"formula": "EuPd3Al2", "space_group": "P6/mmm", "property": "Mössbauer parameters", "of": {"nucleus": "151Eu"}, "method": {"name": "r²SCAN", "program": "dft", "known_error": "In our tests its isomer shifts missed 26 measured ones by 1.3 mm/s on average, of a range of 14."}, "notes": ["The parameters are for atoms at rest. Velocities are for the γ ray of 21.54 keV. The coupling is eQVzz, for the ground level's tabulated quadrupole moment Q of +903 mb (Stone, IAEA, INDC(NDS)-0833, 2021).", "The isomer shift is against EuF₃, from the density at the nucleus by a straight line that is fitted to the measured shifts of 26 sites. It spreads the shifts of Eu(II) about half as widely again as they are measured. For Eu(III) it has held only in oxides and a fluoride. Beside Cl and Br, r²SCAN left that ion partly divalent, and its shift 4 mm/s too low. We haven't compared this nucleus's calculated couplings with measured ones.", "Spin–orbit coupling is left out, which can move the gradients at and beside Eu. In our tests it moved some heavy elements' by next to nothing, and Bi's in Bi₂Se₃ by over half.", "The gradients are those of the magnetic state, whose order, uneven filling of the orbitals or slight distortion can give a site a gradient or an asymmetry that the structure's symmetry forbids.", "In a metal, Eu that is really trivalent or of intermediate valence can come out too nearly divalent, with a shift that is several mm/s too low.", "The remaining notes are on the crystal's structure and ground state.", "r²SCAN puts Eu's filled 4f levels too high, which narrows the gap of a compound of divalent Eu or closes it, and its volume can be 5% too small.", "r²SCAN can choose the wrong magnetic order in a metal."], "structure": {"cell": {"a": 5.642, "c": 3.935}, "sites": [["Eu", "1a", 0, 0, 0], ["Pd", "3g", 0.5, 0, 0.5], ["Al", "2c", "1/3", "2/3", 0]], "relaxed_in": "r²SCAN", "starting_structure": "a calculated one from the Open Quantum Materials Database"}, "values": {"sites": {"Eu": {"isomer_shift_mm_per_s": -7.9, "quadrupole_coupling_mm_per_s": 6.14, "Vzz_1e21_V_per_m2": 4.88, "asymmetry": 0, "Vzz_axis": "along c"}}}, "ground_state": {"method": "r²SCAN", "program": "dft", "energy_above_hull_meV_per_atom": 0, "magnetic_order": "ferromagnetic"}, "notes_on_the_results": {"notes": ["No hyperfine field is given, since in our tests at Eu and Gd its contact part was 3 to 8 times the whole measured field."]}, "run_times": {"this_property": ["r²SCAN single point with electric field gradients (6 atoms, 4,725 k-points, spin-polarised): 22 s on 16 vCPUs (AMD EPYC).", "r²SCAN single point with electric field gradients (6 atoms, 1,936 k-points, spin-polarised): 33 s on 4 vCPUs (AMD EPYC).", "Together these used 8.1 vCPU-minutes."]}}